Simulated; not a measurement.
{"formula": "Pb6AmF15", "space_group": "R3m", "property": "electric field gradients and quadrupole couplings", "method": {"name": "r²SCAN", "program": "dft", "known_error": "In our tests on 74 crystals, none a known magnet or with a U, 83 quadrupole couplings lay typically 10% from the measured ones, but small ones can be far off, and in four salts with nearly degenerate d orbitals Fe's Mössbauer splittings were mostly 1.6 to 3 times too large."}, "notes": ["The gradients are for atoms at rest. Vzz is the tensor's principal value of largest size. A site's number counts its element's sites in the structure's order.", "Spin–orbit coupling is left out, which can move the gradients at and beside Pb and Am. In our tests it moved some heavy elements' by next to nothing, and Bi's in Bi₂Se₃ by over half.", "The gradients are those of the magnetic state, whose order, uneven filling of the orbitals or slight distortion can give a site a gradient or an asymmetry that the structure's symmetry forbids. Where it makes a site's atoms differ, the largest is given.", "The remaining notes are on the crystal's structure and ground state.", "Nearly all the compounds of Am from which the hull is built are copies of like elements' compounds, so a missing competing phase is likelier than usual.", "A partly filled 5f shell has several states in r²SCAN, and a calculation can end in one that is up to 0.1 eV per atom above the lowest, with another gap and another ranking of the magnetic orders. In our tests against measurement, r²SCAN bound trivalent americium too weakly, by about 0.8 eV for each Am atom, and tetravalent by 0.4. So it can make americium divalent where it really isn't.", "The ground state's moments on americium are the spins alone, without the orbital moments that spin–orbit coupling brings. In trivalent americium, the usual kind, the orbital moment cancels the spin, so americium may really have no moment.", "r²SCAN puts the filled 5f levels of americium too high and the empty ones too low, so the real gap may be much wider than r²SCAN's, as it was by 1.5 to 2 eV in our tests of three dioxides.", "With spin–orbit coupling a gap in r²SCAN is usually too narrow, so it needn't be nearer the real one than the gap without.", "r²SCAN can choose the wrong magnetic order, or give one to a crystal that really has none."], "caution": "The crystal's structure or ground state is in some doubt; see the notes after the results.", "values": {"sites": {"Pb1": {"Vzz_1e21_V_per_m2": -9.75, "asymmetry": 0.0}, "Pb2": {"Vzz_1e21_V_per_m2": -3.51, "asymmetry": 0.0}, "Pb3": {"Vzz_1e21_V_per_m2": 3.92, "asymmetry": 0.0}, "Pb4": {"Vzz_1e21_V_per_m2": 6.79, "asymmetry": 0.0}, "Pb5": {"Vzz_1e21_V_per_m2": 0.27, "asymmetry": 0.01}, "Pb6": {"Vzz_1e21_V_per_m2": 3.0, "asymmetry": 0.0}, "Am": {"Vzz_1e21_V_per_m2": null}, "F1": {"Vzz_1e21_V_per_m2": -0.39, "asymmetry": 0.0, "Vzz_axis": "along c (along its bonds to F and Pb)"}, "F2": {"Vzz_1e21_V_per_m2": -2.88, "asymmetry": 0.01, "Vzz_axis": "along c (towards a neighbouring F)"}, "F3": {"Vzz_1e21_V_per_m2": -0.078, "asymmetry": 0.06, "Vzz_axis": "along c (towards a neighbouring Pb)"}, "F4": {"Vzz_1e21_V_per_m2": -0.79, "asymmetry": 0.0, "Vzz_axis": "along c (towards a neighbouring Pb)"}, "F5": {"Vzz_1e21_V_per_m2": 0.72, "asymmetry": 0.0, "Vzz_axis": "along c (towards a neighbouring Pb)"}, "F6": {"Vzz_1e21_V_per_m2": -0.96, "asymmetry": 0.0, "Vzz_axis": "along c (towards a neighbouring Pb)"}, "F7": {"Vzz_1e21_V_per_m2": -2.07, "asymmetry": 0.0, "Vzz_axis": "along c"}, "F8": {"Vzz_1e21_V_per_m2": 0.81, "asymmetry": 0.0, "Vzz_axis": "along c (towards a neighbouring Pb)"}, "F9": {"Vzz_1e21_V_per_m2": 0.36, "asymmetry": 0.01, "Vzz_axis": "along c (towards a neighbouring Pb)"}, "F10": {"Vzz_1e21_V_per_m2": -0.34, "asymmetry": 0.03, "Vzz_axis": "along c (towards a neighbouring Pb)"}, "F11": {"Vzz_1e21_V_per_m2": 2.12, "asymmetry": 0.0, "Vzz_axis": "along c (towards a neighbouring Am)"}, "F12": {"Vzz_1e21_V_per_m2": 2.3, "asymmetry": 0.0, "Vzz_axis": "along c (towards a neighbouring Am)"}, "F13": {"Vzz_1e21_V_per_m2": 0.27, "asymmetry": 0.01, "Vzz_axis": "along c (towards a neighbouring Pb)"}, "F14": {"Vzz_1e21_V_per_m2": -0.36, "asymmetry": 0.01, "Vzz_axis": "along c (towards a neighbouring Pb)"}, "F15": {"Vzz_1e21_V_per_m2": -0.53, "asymmetry": 0.01, "Vzz_axis": "along c (towards a neighbouring Pb)"}}}, "structure": {"cell": {"a": 4.141, "c": 72.245}, "sites": [["Pb", "3a", 0, 0, 0], ["Pb", "3a", 0, 0, 0.141], ["Pb", "3a", 0, 0, 0.2848], ["Pb", "3a", 0, 0, 0.4266], ["Pb", "3a", 0, 0, 0.5704], ["Pb", "3a", 0, 0, 0.8558], ["Am", "3a", 0, 0, 0.7154], ["F", "3a", 0, 0, 0.033], ["F", "3a", 0, 0, 0.0664], ["F", "3a", 0, 0, 0.1069], ["F", "3a", 0, 0, 0.1776], ["F", "3a", 0, 0, 0.2499], ["F", "3a", 0, 0, 0.3223], ["F", "3a", 0, 0, 0.3837], ["F", "3a", 0, 0, 0.4617], ["F", "3a", 0, 0, 0.5351], ["F", "3a", 0, 0, 0.6062], ["F", "3a", 0, 0, 0.6818], ["F", "3a", 0, 0, 0.7487], ["F", "3a", 0, 0, 0.8201], ["F", "3a", 0, 0, 0.8919], ["F", "3a", 0, 0, 0.9636]], "relaxed_in": "r²SCAN", "starting_structure": "a guess, made by putting other elements into another crystal's structure, with its cell estimated from like compounds, by learned potentials and a fit to DFT's volumes"}, "ground_state": {"method": "r²SCAN", "program": "dft", "energy_above_hull_meV_per_atom": 23, "magnetic_order": "ferromagnetic", "kind_of_order_is_decided_in_this_method": false}, "notes_on_the_results": {"notes": ["In 10²¹ V/m², Vzz comes out as −0.16 (asymmetry 0.37) at Am. That isn't given as a value, since the f shell may be partly filled, and this calculation can't be relied on for which of its orbitals are filled.", "By Löwdin's projections, F11's p orbital along the axis of Vzz holds 1.86 electrons, and the two across it 1.88 each on average; F12's p orbital along the axis of Vzz holds 1.86 electrons, and the two across it 1.87 each on average; F2's p orbital along the axis of Vzz holds 1.90 electrons, and the two across it 1.87 each on average. These counts move charge from anions to cations, so they compare only between sites with like neighbours, and to about 0.03 electron. In our tests an imbalance of under 0.2 electron followed the gradient poorly.", "We haven't compared a gradient at Pb1, Pb2, Pb3, Pb4, Pb5 and Pb6 with measurement, so the known error doesn't cover it.", "The remaining notes are on the crystal's structure and ground state.", "The crystal's relaxation began in space group Cm with 22 atoms in the primitive cell, and ended within 0.03 Å of the higher symmetry of space group R3m.", "The magnetic order is undecided, since the lowest states are too close to rank with confidence."]}, "run_times": {"this_property": ["r²SCAN single point with electric field gradients (22 atoms, 162 k-points, spin-polarised): 7.3 min on 16 vCPUs (Intel Xeon).", "r²SCAN single point (22 atoms, 162 k-points, spin-polarised): 5.0 min on 16 vCPUs (Intel Xeon).", "Together these used 3.3 vCPU-hours."]}}